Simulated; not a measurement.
{"series": "The ions of Sc(OH)₃₋ₙ(OEt)ₙ, in the gas", "what_changes": "the number of OH ligands that OEt replaces, n", "about": "These values are gathered from the members' own records, and the series may have further members that aren't given here. A pair of members is compared in the methods that have both. The methods disagree on it if two put it in opposite orders, each by more than any stated margin, and it's otherwise too close to tell if one is within that margin. Signs are counted likewise. A percentage is null where the mean size is within the margin. Agreement between methods doesn't show that they're right.", "quantities": [{"quantity": "the vertical ionisation energy, in eV", "methods_and_checks": ["Single points in PySCF, in a triple-zeta basis with diffuse functions (quadruple zeta for CCSD(T)), on ωB97X-D3(BJ) structures, with a shared spin–orbit shift and, unless the value is vertical, zero-point energy. A member may never have been made. The check that follows covers only the members that are marked as within it. On 24 measured vertical ionisation energies of transition metals' compounds (d⁰ and d¹⁰ halides and oxides, metallocenes and two carbonyls), ωB97M-V is off by a mean of 0.22 eV (2.3%), which passes the limit of 5% that was set beforehand, as do its trends."], "members": [{"member": "Sc(OH)3", "ωB97M-V": 10.77, "PBE0-D3(BJ)": 10.24, "r²SCAN-D4": 9.85, "B2GP-PLYP-D3(BJ)": 10.65, "CCSD(T)": 10.91}, {"member": "Sc(OH)(OEt)2", "ωB97M-V": 9.59, "PBE0-D3(BJ)": 9.05, "r²SCAN-D4": 8.65, "B2GP-PLYP-D3(BJ)": 9.71, "CCSD(T)": 9.65}, {"member": "Sc(OEt)3", "ωB97M-V": 9.32, "PBE0-D3(BJ)": 8.69, "r²SCAN-D4": 8.26, "B2GP-PLYP-D3(BJ)": 9.45}], "agreement": {"margin": 0.05, "all methods": {"on_each_member's_sign": {"agree": 3, "disagree": 0}, "on_each_pair's_order": {"agree": 3, "disagree": 0}}, "PBE0-D3(BJ) against ωB97M-V": {"on_each_member's_sign": {"agree": 3, "disagree": 0}, "on_each_pair's_order": {"agree": 3, "disagree": 0}, "mean_difference": -0.567, "mean_absolute_difference_as_percent_of_the_mean_size": 5.7, "mean_absolute_difference_in_changes_between_members_as_percent_of_their_mean_size": 6.9}, "r²SCAN-D4 against ωB97M-V": {"on_each_member's_sign": {"agree": 3, "disagree": 0}, "on_each_pair's_order": {"agree": 3, "disagree": 0}, "mean_difference": -0.973, "mean_absolute_difference_as_percent_of_the_mean_size": 9.8, "mean_absolute_difference_in_changes_between_members_as_percent_of_their_mean_size": 9.7}, "B2GP-PLYP-D3(BJ) against ωB97M-V": {"on_each_member's_sign": {"agree": 3, "disagree": 0}, "on_each_pair's_order": {"agree": 3, "disagree": 0}, "mean_difference": 0.0433, "mean_absolute_difference_as_percent_of_the_mean_size": 1.2, "mean_absolute_difference_in_changes_between_members_as_percent_of_their_mean_size": 17.2}, "CCSD(T) against ωB97M-V": {"on_each_member's_sign": {"agree": 2, "disagree": 0}, "on_each_pair's_order": {"agree": 1, "disagree": 0}, "mean_difference": 0.1, "mean_absolute_difference_as_percent_of_the_mean_size": 1.0, "mean_absolute_difference_in_changes_between_members_as_percent_of_their_mean_size": 6.8}}}, {"quantity": "the adiabatic ionisation energy, in eV", "methods_and_checks": ["Single points in PySCF, in a triple-zeta basis with diffuse functions (quadruple zeta for CCSD(T)), on ωB97X-D3(BJ) structures, with a shared spin–orbit shift and, unless the value is vertical, zero-point energy. A member may never have been made. Each ion has the lowest form that any start reached. Other isomers weren't searched for, and may lie lower. The check that follows covers only the members that are marked as within it. On 23 measured adiabatic ionisation energies of transition metals' compounds (small oxides, carbonyls, Cp compounds and three monofluorides), ωB97M-V is off by a mean of 0.22 eV (2.9%), which passes the limit of 5% that was set beforehand, as do its trends."], "members": [{"member": "Sc(OH)3", "ωB97M-V": 10.09, "PBE0-D3(BJ)": 9.85, "r²SCAN-D4": 9.66, "B2GP-PLYP-D3(BJ)": 10.19, "CCSD(T)": 10.29}, {"member": "Sc(OH)(OEt)2", "ωB97M-V": 8.81, "PBE0-D3(BJ)": 8.63, "r²SCAN-D4": 8.47, "B2GP-PLYP-D3(BJ)": 8.94, "CCSD(T)": 9.02}, {"member": "Sc(OEt)3", "ωB97M-V": 8.69, "PBE0-D3(BJ)": 8.49, "r²SCAN-D4": 8.3, "B2GP-PLYP-D3(BJ)": 8.81}], "agreement": {"margin": 0.05, "all methods": {"on_each_member's_sign": {"agree": 3, "disagree": 0}, "on_each_pair's_order": {"agree": 3, "disagree": 0}}, "PBE0-D3(BJ) against ωB97M-V": {"on_each_member's_sign": {"agree": 3, "disagree": 0}, "on_each_pair's_order": {"agree": 3, "disagree": 0}, "mean_difference": -0.207, "mean_absolute_difference_as_percent_of_the_mean_size": 2.2, "mean_absolute_difference_in_changes_between_members_as_percent_of_their_mean_size": 4.3}, "r²SCAN-D4 against ωB97M-V": {"on_each_member's_sign": {"agree": 3, "disagree": 0}, "on_each_pair's_order": {"agree": 3, "disagree": 0}, "mean_difference": -0.387, "mean_absolute_difference_as_percent_of_the_mean_size": 4.2, "mean_absolute_difference_in_changes_between_members_as_percent_of_their_mean_size": 6.4}, "B2GP-PLYP-D3(BJ) against ωB97M-V": {"on_each_member's_sign": {"agree": 3, "disagree": 0}, "on_each_pair's_order": {"agree": 3, "disagree": 0}, "mean_difference": 0.117, "mean_absolute_difference_as_percent_of_the_mean_size": 1.3, "mean_absolute_difference_in_changes_between_members_as_percent_of_their_mean_size": 2.1}, "CCSD(T) against ωB97M-V": {"on_each_member's_sign": {"agree": 2, "disagree": 0}, "on_each_pair's_order": {"agree": 1, "disagree": 0}, "mean_difference": 0.205, "mean_absolute_difference_as_percent_of_the_mean_size": 2.2, "mean_absolute_difference_in_changes_between_members_as_percent_of_their_mean_size": 0.8}}}, {"quantity": "the adiabatic electron affinity, in eV", "methods_and_checks": ["Single points in PySCF, in a triple-zeta basis with diffuse functions (quadruple zeta for CCSD(T)), on ωB97X-D3(BJ) structures, with a shared spin–orbit shift and, unless the value is vertical, zero-point energy. A member may never have been made. Each ion has the lowest form that any start reached. Other isomers weren't searched for, and may lie lower. The check that follows covers only the members that are marked as within it. On 36 measured adiabatic electron affinities of transition metals' compounds (mostly oxides and carbonyls, with only two halides), ωB97M-V is off by a mean of 0.20 eV (9.8%), which passes the limit of 12% that was set beforehand, as do its trends."], "members": [{"member": "Sc(OH)3", "ωB97M-V": 0.13, "PBE0-D3(BJ)": 0.31, "r²SCAN-D4": 0.35, "B2GP-PLYP-D3(BJ)": 0.2, "CCSD(T)": 0.2}, {"member": "Sc(OH)(OEt)2", "ωB97M-V": 0.18, "PBE0-D3(BJ)": 0.34, "r²SCAN-D4": 0.39, "B2GP-PLYP-D3(BJ)": 0.22, "CCSD(T)": 0.28}, {"member": "Sc(OEt)3", "ωB97M-V": 0.18, "PBE0-D3(BJ)": 0.33, "r²SCAN-D4": 0.4, "B2GP-PLYP-D3(BJ)": 0.2}], "agreement": {"margin": 0.05, "all methods": {"on_each_member's_sign": {"agree": 3, "disagree": 0}, "on_each_pair's_order": {"agree": 0, "disagree": 0, "too_close_to_tell": 3}}, "PBE0-D3(BJ) against ωB97M-V": {"on_each_member's_sign": {"agree": 3, "disagree": 0}, "on_each_pair's_order": {"agree": 0, "disagree": 0, "too_close_to_tell": 3}, "mean_difference": 0.163, "mean_absolute_difference_as_percent_of_the_mean_size": 100.0, "mean_absolute_difference_in_changes_between_members_as_percent_of_their_mean_size": null}, "r²SCAN-D4 against ωB97M-V": {"on_each_member's_sign": {"agree": 3, "disagree": 0}, "on_each_pair's_order": {"agree": 0, "disagree": 0, "too_close_to_tell": 3}, "mean_difference": 0.217, "mean_absolute_difference_as_percent_of_the_mean_size": 132.7, "mean_absolute_difference_in_changes_between_members_as_percent_of_their_mean_size": null}, "B2GP-PLYP-D3(BJ) against ωB97M-V": {"on_each_member's_sign": {"agree": 3, "disagree": 0}, "on_each_pair's_order": {"agree": 0, "disagree": 0, "too_close_to_tell": 3}, "mean_difference": 0.0433, "mean_absolute_difference_as_percent_of_the_mean_size": 26.5, "mean_absolute_difference_in_changes_between_members_as_percent_of_their_mean_size": null}, "CCSD(T) against ωB97M-V": {"on_each_member's_sign": {"agree": 2, "disagree": 0}, "on_each_pair's_order": {"agree": 0, "disagree": 0, "too_close_to_tell": 1}, "mean_difference": 0.085, "mean_absolute_difference_as_percent_of_the_mean_size": 54.8, "mean_absolute_difference_in_changes_between_members_as_percent_of_their_mean_size": null}}}, {"quantity": "the peak of the total cross section for ionisation by electrons, in Å²", "methods_and_checks": ["The binary-encounter-Bethe (BEB) model, on PySCF's Hartree–Fock orbitals with its threshold moved to DFT's ionisation energy, or on G₀W₀'s levels from ωB97X-D3(BJ). Both have core potentials beyond Ne. On 1 measured peak cross section of a transition metal's compound, BEB on Hartree–Fock's levels is off by 0.30 Å² (2.0%), but that is too few to judge."], "members": [{"member": "Sc(OH)3", "BEB on Hartree–Fock's levels": 8.78, "BEB on G₀W₀'s levels": 10.2}, {"member": "Sc(OH)(OEt)2", "BEB on Hartree–Fock's levels": 18.8, "BEB on G₀W₀'s levels": 21.7}, {"member": "Sc(OEt)3", "BEB on Hartree–Fock's levels": 23.9, "BEB on G₀W₀'s levels": 27.5}], "agreement": {"BEB on G₀W₀'s levels against BEB on Hartree–Fock's levels": {"on_each_member's_sign": {"agree": 3, "disagree": 0}, "on_each_pair's_order": {"agree": 3, "disagree": 0}, "mean_difference": 2.64, "mean_absolute_difference_as_percent_of_the_mean_size": 15.4, "mean_absolute_difference_in_changes_between_members_as_percent_of_their_mean_size": 14.4}}}, {"quantity": "the mean static electronic polarisability, in Å³", "methods_and_checks": ["ωB97M-V without its VV10 term, in PySCF, with all electrons in x2c-TZVPPall and diffuse functions. The polarisability is the electronic part alone, from the dipole in small static fields. The check that follows covers only the members that are marked as within it. On 16 measured polarisabilities (of hydrides, halides, three metallocenes and OsO4), ωB97M-V is off by a mean of 0.31 Å³ (3.6%), which passes the limit of 6% that was set beforehand, as do its trends."], "members": [{"member": "Sc(OH)3", "ωB97M-V": 6.79}, {"member": "Sc(OH)(OEt)2", "ωB97M-V": 14.7}, {"member": "Sc(OEt)3", "ωB97M-V": 18.8}]}]}